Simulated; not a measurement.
{"formula": "KPb2CuF8", "space_group": "P-1", "property": "effective masses", "method": {"name": "r²SCAN without spin–orbit coupling or phonons, as the bare bands' conductivity masses, averaged over each edge's carriers at 300 K", "program": "The DFT code and BoltzTraP2 26.3.1"}, "notes": ["A carrier's mass is the harmonic mean over directions.", "The distance to the next band is the least at one k-point, among the states within 0.1 eV of the edge.", "Spin–orbit coupling on its heavy atoms can change the masses markedly.", "Values are capped at 50 mₑ. A heavier mass is only rough, and the interpolation's noise can make it far too light.", "Coordinates of k are in the reciprocal axes of the conventional cell.", "The remaining notes are on the crystal's structure and ground state.", "r²SCAN puts Cu's and Ag's filled d levels too high, so such a compound's gap is typically 1 to 2 eV too narrow, and can close."], "caution": "Some of these results are doubtful; see the notes after them.", "structure": {"cell": {"a": 4.276, "b": 6.017, "c": 7.921, "alpha": 86.84, "beta": 82.77, "gamma": 84.43}, "sites": [["K", "1a", 0, 0, 0], ["Pb", "2i", 0.4622, 0.5016, 0.2455], ["Cu", "1b", 0, 0, 0.5], ["F", "2i", 0.0465, 0.3326, 0.7566], ["F", "2i", 0.083, 0.1593, 0.3088], ["F", "2i", 0.3512, 0.821, 0.4524], ["F", "2i", 0.5129, 0.7213, 0.9997]], "relaxed_in": "r²SCAN", "starting_structure": "a calculated one from the Alexandria database"}, "values": {"electron_mass_mₑ": 6.4, "electron_masses_by_direction_mₑ": {"at 4° from b": 2.5, "at 4° from the normal to the ab plane": 16, "at 6° from a": "over 50"}, "electron_density_of_states_mass_mₑ": 10, "effective_density_of_conduction_states_at_300_K_per_cm3": 8.3e+20, "conduction_bottom_at": "near k = (0.25, 0.02, 0.01)", "distance_to_the_next_conduction_band_eV": 4.65, "hole_mass_mₑ": 3.3, "hole_masses_by_direction_mₑ": {"at 26° from [10−1]": 2.3, "at 11° from [101]": 2.7, "at 8° from the normal to the ac plane": 10}, "hole_density_of_states_mass_mₑ": 3.7, "effective_density_of_valence_states_at_300_K_per_cm3": 1.8e+20, "valence_top_at": "zone-boundary point k = (0.5, 0, 0)", "distance_to_the_next_valence_band_eV": 0.14}, "ground_state": {"method": "r²SCAN", "program": "dft", "energy_above_hull_meV_per_atom": 98, "magnetic_order": "none"}, "notes_on_the_results": {"notes": ["Electrons, whose edge lies at a point near k = (0.25, 0.02, 0.01): 2.55 mₑ at 4° from b, 16.5 at 4° from the normal to the ab plane and 62 at 6° from a, with a harmonic mean of 6.40. Their density-of-states mass, with all bands and valleys, is 10.3 mₑ. At the edge's own wavevector, the next band lies 5.06 eV higher. Among the states within 0.1 eV of the edge, that vertical distance falls to about 4.65 eV.", "The gap of these bands, 0.46 eV, is well under HSE06's with spin–orbit coupling, 1.31, so their edges may be other states than the real ones, or have other shapes.", "The remaining notes are on the crystal's structure and ground state.", "The crystal's relaxation moved far from the starting structure."], "on_the_method": {"known_error": "We have no test on bands as narrow as its electrons' and holes', whose masses depend strongly on the functional, and whose real carriers often hop as small polarons."}}, "run_times": {"this_property": ["r²SCAN single point with band energies, 5 runs (12 atoms, 112 k-points): from 5 s (bands at 20 k-points) to 27 s (bands at 294 k-points) on 16 vCPUs, summing to 90 s.", "r²SCAN single point with band energies (12 atoms, 112 k-points, bands at 1 k-point): 19 s on 4 vCPUs (Intel Xeon).", "BoltzTraP2, band interpolation and Boltzmann transport (12 atoms, 3 bands, 415 irreducible k-points): 7 s on 4 vCPUs (Intel Xeon).", "Together these used 26 vCPU-minutes."]}}